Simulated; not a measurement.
{"title": "A matched pair for the selective deposition of Ru: Ru(EtCp)₂, with AcOH as the inhibitor, on Ru(0001) and on SiOCH", "precursor": "Ru(EtCp)₂ [bis(ethylcyclopentadienyl)ruthenium]", "inhibitor": "AcOH [acetic acid]", "co-reactant": "H₂ [hydrogen]", "series": ["Selective deposition: Ru(EtCp)₂ [bis(ethylcyclopentadienyl)ruthenium], after AcOH [acetic acid], on two surfaces. The first is each member in turn, and the second is methylated amorphous SiO₂ (a model of SiOCH), with 2.8 Si–CH₃ and 1.4 OH per nm²", "Selective deposition: each precursor, after AcOH [acetic acid], on two surfaces. The first is bare Ru(0001), and the second is methylated amorphous SiO₂ (a model of SiOCH), with 2.8 Si–CH₃ and 1.4 OH per nm²", "Selective deposition: Ru(EtCp)₂ [bis(ethylcyclopentadienyl)ruthenium], after each inhibitor, on two surfaces. The first is bare Ru(0001), and the second is methylated amorphous SiO₂ (a model of SiOCH), with 2.8 Si–CH₃ and 1.4 OH per nm²", "Selective deposition: Ru(EtCp)₂ [bis(ethylcyclopentadienyl)ruthenium], after AcOH [acetic acid], on two surfaces. The first is bare Ru(0001), and the second is each member in turn"], "method": "Plane-wave PAW DFT, on periodic slabs. Learned potentials quenched any glass and proposed the poses and paths, and r²SCAN+rVV10 refined the lowest, so it gives the structures, bond lengths and charges. The other functionals' energies are single points on those structures, with hybrids only where the slab has a gap. A lower pose or path may exist, and only a few sorts of first reaction were searched. On a layer those were up to three sorts at what is left of the surface, and one attack on the inhibitor.", "known_errors": "Such calculations failed our test of whether they predict a measured selectivity. A kinetic rule, which we fixed beforehand, turned their energies into a call of growth on one surface, on the other, or with no selectivity. It was right for 22 of 50 published cases (44%), where always saying “no selectivity” is right for 25. Of the 25 selective cases it got 6 and had 3 backwards, and it called 9 of the other 25 selective. Where all the functionals agreed it was right for 19 of 38. On 24 further cases it got 11, as does that same guess. This tests the slabs, the energies and that rule together, and says nothing of any one energy's accuracy. The simpler comparisons of rates that are given here weren't tested themselves, and neither they nor the methods' agreement should be read as a forecast of whether or where a film grows. Each surface is one small, ideal patch, which is taken to stay as it is. A rate is that of the most reactive site that was found, however scarce, so a face with few such sites can seem as reactive as one with many. Steps, grain boundaries, dirt, later reactions, the precursor's decomposition in the gas and the growth of nuclei are left out, so a ratio of first steps' rates isn't a film's selectivity. This method's transition states missed our check against measurements: r²SCAN+rVV10 put 18 of 19, mostly of small molecules on silicon and metals, lower against the gas than experiments do, and was off by 0.38 eV on average (76% of their mean size, or 3.7 decades in a rate at 250 °C), and rev-vdW-DF2 by 0.30 eV (59%). A second check judged r²SCAN+rVV10's mean errors by pass marks that we fixed beforehand. Its measurements are mostly of small molecules, and its desorptions mostly of weakly bound ones, near 200 K. The 55 free-energy barriers to desorption from metals were 22% off, mostly too high, which passes, but is no better than guessing one value for all (rev-vdW-DF2 was 30% off, mostly too low, and misses). Without Au and Ag r²SCAN+rVV10's error is 32%, which would miss. The 31 on bare oxides and graphite were 18% off, which passes (rev-vdW-DF2 was 29% off, and misses). The 20 prefactors of desorption were 1.5 decades off, mostly too high, which only just passes, but is no better than guessing one value for all. The 16 free-energy barriers to a first reaction on metals were 26% off, mostly too low, which misses (rev-vdW-DF2 was 26% off, mostly too low, and misses). The 14 free-energy barriers to a layer's decomposition on metals were 51% off, mostly too high, which misses, and is no better than guessing one value for all (rev-vdW-DF2 was 50% off, and misses). The worst was four times too high, in a perfect layer that left its fragments no free site, and 3 more layers gave no value. The 10 chances that a precursor reacts at a collision were 4.2 decades off, too high in 8, which misses, and is no better than guessing one value for all (rev-vdW-DF2 was 4.0 decades off, too high in 8, and misses). About half of those references are our estimates from the dose that saturates a face, whereas the calculation is for its best site. The 12 chances that H₂ or CH₄ reacts at a collision with a metal were 1.6 decades off, too high in 12, which passes (rev-vdW-DF2 was 1.0 decades off, too high in 10, and passes). The 43 full layers' densities were 27% off, which misses. On metals the outcome was right for 42 of 43 molecules that react on heating, and 18 of 27 that leave whole, which misses. Another 5 of its slowest cases hadn't ended. No rate was checked for a precursor of Mo, Ru or Hf, on a native oxide, or for any precursor on a layer. The SiOCH slab may not be in its lowest form. ", "definitions": "Energies are electronic ones, in eV, with no zero-point term. A binding energy, a top and a reaction energy count from the surface and the molecule apart, and are negative where they lie lower. A reaction's top is its highest saddle, or what stands in for one, and its products may lie higher still. Its barrier is that top above the whole molecule's bound state, as it's given. No barrier was searched between that state and the gas or a path's start, so the desorption barrier is taken as the binding's size. A reaction's values are those of the site where its path was followed, and its product may lie lower at another. A table of the fastest reaction's rates takes each method's own fastest at each temperature. But on a layer each reaction's way in from the gas was followed too, and gives the top where it's the harder step. A layer's loss counts from the intact layer, with any co-reactant apart. It's that of one of the better-held molecules, so a weaker one may go sooner, and the last ones later. A method that has no value for it is given r²SCAN+rVV10's in the fates. Those and the uptakes are a freshly dosed layer's, before any co-reactant. A star marks what is bound to the surface, and ·H a molecule or ligand that has taken up a hydrogen.", "rates": {"about": "Rates are by transition-state theory, from each named method's energies on r²SCAN+rVV10's structures, with a value for each temperature. The spread is the range of the methods' logarithms. rev-vdW-DF2 and optB88-vdW are close kin, so their agreement shows little. Gases are ideal, with their translation, rigid rotation, symmetry number and spin. Calculated vibrations are r²SCAN+rVV10's harmonic ones, of the whole molecule and of the surface's light atoms that it engages. A small imaginary one counts as real, and any under 50 cm⁻¹ is raised to that. Estimated vibrations come from a rule of ours, which turns a gas's rigid motions into soft vibrations and is fitted to calculated ones, so their prefactors are only typical ones. On 919 calculated states, most of them outside that fit, it misses the free energy's thermal part by 12% on average (about 13-fold in a rate at 280 °C), and by far more with bulky ligands, so it's shifted to match a like calculated state where there is one. For a bulky precursor that is bonded or reacting on an insulator's layer, that shift instead comes from fits of ours to how tightly its structure is held, made on about 4,000 calculated states. With each face left out in turn, they miss those states' thermal part by 5% on average (about threefold in a rate at 250 °C). They're less sure in the most crowded states, and at a top that is no saddle. On a conductor's layer the same fits are used, and are less sure, since they were made on insulators. They're corrected there by half of their mean miss on the clean face, for that precursor or else for others. Every site is taken to cover 0.2 nm², to match the calculated one, to ignore its neighbours and to trap each molecule that strikes it while it's empty. Desorption follows from that by detailed balance. “At once” marks a constant over kT/h, about 10¹³ s⁻¹, where this theory fails and no spread is given. A reaction's rate is how fast an unreacted site is converted for good, if that were its only reaction. A product can fall back until its by-product leaves, or until a further step uses it up, which is assumed to take a second. Only the time that a site spends unreacted is counted, so a rate can exceed that step's. A layer's group that leaves as a molecule counts as lost only once it's in the gas. An H atom that splits off an arriving molecule on a metal is assumed not to return. The rate includes the wait for a molecule, so it can't exceed the collisions, and methods that all reach that limit may still differ on the barrier. Tunnelling, other conformers and a weakly bound molecule's free gliding are left out, so the spread isn't the whole error. These are single steps on an ideal face, and not rates of growth.", "celsius": [150, 250, 350], "pressures_Pa": {"precursor": 10, "inhibitor": 100, "co-reactant": 100}}, "surfaces": {"Ru(0001)": {"is": "bare Ru(0001)", "work_function_eV": {"r²SCAN+rVV10": 5.15}}, "SiOCH": {"is": "methylated amorphous SiO₂ (a model of SiOCH), with 2.8 Si–CH₃ and 1.4 OH per nm²", "note": "This is one patch of 1.5 nm² of one glass, whose sites differ from each other and from other patches'. It has strained small rings, and hollows about 5 Å deep. Its methyls are all on top, where a real low-k film also has them inside, and often pores.", "slab's_band_edges_from_the_vacuum_eV": {"r²SCAN+rVV10": {"highest_filled": -7.73, "lowest_empty": -1.43}, "HSE06-D3(BJ)": {"highest_filled": -8.57, "lowest_empty": -1.24}}}}, "precursor_on_the_clean_surfaces": {"Ru(0001)": {"cell": "1.01 nm², 64 atoms before the gas, 3×3 k-points and 510 eV", "doubts": ["Some of these results are doubtful; see the notes after them."], "whole_molecule": {"held_by": "3 bonds between its Ru and the face's Ru and 5 bonds between its C and the face's Ru", "shortest_distances_Å": {"its Ru to the face's Ru": 2.56, "its C to the face's Ru": 2.14}, "its_most_stretched_bond": "Ru–C, by 114%", "bader_charge_of_the_bound_molecule_e": -0.38, "binding_energy_eV": {"r²SCAN+rVV10": -3.15, "rev-vdW-DF2": -2.7, "optB88-vdW": -2.62, "spread": "0.53 eV (17%)"}, "vibrations": "calculated", "desorption": {"log10_prefactor_per_second_at_250_C": 18.1, "log10_rate_constant_per_second": {"r²SCAN+rVV10": [-20.3, -13.0, -8.0], "rev-vdW-DF2": [-15.0, -8.6, -4.3], "optB88-vdW": [-14.0, -7.9, -3.7], "spread": [6.3, 5.1, 4.3]}}}, "fastest_reaction_by_r²SCAN+rVV10_at_250_C": {"equation": "Ru(EtCp)₂ → C₁₄H₁₇Ru* + H*, by C–H scission", "doubts": ["Its top is the highest structure on the lowest way through all that DFT's search calculated, and may be no true saddle.", "Some of these results are doubtful; see the notes after them."], "sort": "scission of one of its C–H bonds", "lengths_at_its_top_Å": {"C–H, parting": 1.44}, "bader_charge_of_the_gas's_atoms_at_its_end_e": -0.59, "reaction_energy_eV": {"r²SCAN+rVV10": -3.94, "rev-vdW-DF2": -3.44, "optB88-vdW": -3.31, "spread": "0.63 eV (16%)"}, "vibrations": "calculated", "log10_prefactor_per_second_at_250_C": 13.0, "notes_on_the_results": {"doubts": ["An approximate top stands in for its transition state, so its rate is rough.", "On its path the molecule comes near its periodic image, so the values include that contact."]}}, "other_reactions": [{"equation": "Ru(EtCp)₂ → Ru(EtCp)* + EtCp*", "no_result": "DFT followed it, but its top, its product or its rate was unsound, so its values are left out. As calculated it wasn't clearly faster than those that are given, though it might be."}], "notes_on_the_results": {"doubts": ["The bound molecule comes within 2.3 Å of its periodic image, so its energy includes that contact.", "The bound molecule has a bond far longer than in the gas (Ru–C, by 114%), so it's only loosely called whole. Its binding, and the barriers that count from it, are those of a molecule that has already opened or partly come apart."]}}, "SiOCH": {"cell": "1.45 nm², 109 atoms before the gas, 1×1 k-points and 540 eV", "whole_molecule": {"held_by": "no bond or hydrogen bond, going by distances", "shortest_distances_Å": {"its C to the face's H": 2.1}, "bader_charge_of_the_bound_molecule_e": 0.03, "binding_energy_eV": {"r²SCAN+rVV10": -0.84, "rev-vdW-DF2": -0.77, "optB88-vdW": -1.1, "HSE06-D3(BJ)": -0.97, "ωB97M-V": -0.9, "spread": "0.33 eV (39%)"}, "vibrations": "calculated", "desorption": {"log10_prefactor_per_second_at_250_C": 17.3, "log10_rate_constant_per_second": {"r²SCAN+rVV10": [8.6, 10.3, 11.4], "rev-vdW-DF2": [9.3, 10.9, 11.9], "optB88-vdW": [5.5, 7.8, 9.3], "HSE06-D3(BJ)": [7.0, 9.0, 10.3], "ωB97M-V": [7.8, 9.6, 10.8], "spread": [3.8, 3.1, 2.6]}}}, "fastest_reaction_by_r²SCAN+rVV10_at_250_C": {"equation": "O–H* + Ru(EtCp)₂ → O–Ru(EtCp)* + EtCpH", "doubts": ["Some of these results are doubtful; see the notes after them."], "sort": "exchange of its EtCp with the face's O–H", "lengths_at_its_top_Å": {"O–H, parting": 1.24, "H–C, forming": 1.35, "Ru–O, forming": 2.17}, "reaction_energy_with_the_by_product_in_the_gas_eV": {"r²SCAN+rVV10": 1.98, "rev-vdW-DF2": 1.89, "optB88-vdW": 1.57, "HSE06-D3(BJ)": 1.96, "ωB97M-V": 2.02, "spread": "0.45 eV (23%)"}, "desorption_barrier_of_the_by_product_eV": {"r²SCAN+rVV10": 1.73, "rev-vdW-DF2": 1.62, "optB88-vdW": 1.71, "HSE06-D3(BJ)": 1.57, "ωB97M-V": 1.57, "spread": "0.16 eV (9%)"}, "vibrations": "calculated", "log10_prefactor_per_second_at_250_C": 12.2, "notes_on_the_results": {"doubts": ["A stretch of its way has no located saddle, and a higher one may lie there."]}}}}, "inhibitor_on_the_clean_surfaces": {"Ru(0001)": {"cell": "1.01 nm², 64 atoms before the gas, 3×3 k-points and 540 eV", "whole_molecule": {"held_by": "1 bond between its O and the face's Ru", "shortest_distances_Å": {"its O to the face's Ru": 2.15}, "its_most_stretched_bond": "O–H, by 4%", "bader_charge_of_the_bound_molecule_e": -0.04, "binding_energy_eV": {"r²SCAN+rVV10": -1.11, "rev-vdW-DF2": -0.92, "optB88-vdW": -0.95, "spread": "0.19 eV (17%)"}, "vibrations": "calculated", "desorption": {"log10_prefactor_per_second_at_250_C": 16.7, "log10_rate_constant_per_second": {"r²SCAN+rVV10": [4.2, 6.6, 8.2], "rev-vdW-DF2": [6.4, 8.4, 9.7], "optB88-vdW": [6.1, 8.1, 9.5], "spread": [2.2, 1.8, 1.5]}}}, "fastest_reaction_by_r²SCAN+rVV10_at_250_C": {"equation": "AcOH → OAc* + H*, by O–H scission", "doubts": ["Some of these results are doubtful; see the notes after them."], "sort": "scission of its O–H bond", "lengths_at_its_top_Å": {"O–H, parting": 1.25}, "bader_charge_of_the_gas's_atoms_at_its_end_e": -0.89, "vibrations": "calculated and estimated", "log10_prefactor_per_second_at_250_C": 12.8, "notes_on_the_results": {"doubts": ["Its reaction energy is that of a lower form of the product, to which no way was calculated."]}}, "other_reactions": [{"equation": "AcOH → C₂H₃O₂* + H*, by C–H scission", "doubts": ["Some of these results are doubtful; see the notes after them."], "notes_on_the_results": {"doubts": ["Its reaction energy is that of a lower form of the product, to which no way was calculated."]}}]}, "SiOCH": {"cell": "1.45 nm², 109 atoms before the gas, 1×1 k-points and 540 eV", "doubts": ["Some of these results are doubtful; see the notes after them."], "whole_molecule": {"held_by": "1 hydrogen bond between its O and the face's H and 1 hydrogen bond between its H and the face's O", "shortest_distances_Å": {"its O to the face's H": 1.76, "its H to the face's O": 1.98}, "bader_charge_of_the_bound_molecule_e": 0.01, "binding_energy_eV": {"r²SCAN+rVV10": -0.85, "rev-vdW-DF2": -0.79, "optB88-vdW": -0.95, "HSE06-D3(BJ)": -0.86, "ωB97M-V": -0.85, "spread": "0.16 eV (19%)"}, "vibrations": "calculated", "desorption": {"log10_prefactor_per_second_at_250_C": 17.1, "log10_rate_constant_per_second": {"r²SCAN+rVV10": [8.2, 9.9, 11.1], "rev-vdW-DF2": [8.9, 10.5, 11.5], "optB88-vdW": [7.0, 8.9, 10.2], "HSE06-D3(BJ)": [8.1, 9.9, 11.0], "ωB97M-V": [8.2, 9.9, 11.1], "spread": [1.9, 1.6, 1.3]}}}, "fastest_reaction_by_r²SCAN+rVV10_at_250_C": {"equation": "OH* + AcOH → OAc* + H₂O", "sort": "condensation of its O–H with the face's O–H group", "lengths_at_its_top_Å": {"O–H, parting": 1.18, "Si–O, parting": 1.8, "H–O, forming": 1.21, "Si–O, forming": 1.83}, "reaction_energy_with_the_by_product_in_the_gas_eV": {"r²SCAN+rVV10": 0.08, "rev-vdW-DF2": 0.09, "optB88-vdW": 0.02, "HSE06-D3(BJ)": 0.06, "ωB97M-V": 0.04, "spread": "0.07 eV"}, "desorption_barrier_of_the_by_product_eV": {"r²SCAN+rVV10": 0.4, "rev-vdW-DF2": 0.36, "optB88-vdW": 0.4, "HSE06-D3(BJ)": 0.39, "ωB97M-V": 0.37, "spread": "0.04 eV (10%)"}, "vibrations": "calculated", "log10_prefactor_per_second_at_250_C": 11.6}, "other_reactions": [{"equation": "AcOH → OAc* + H*, by O–H scission, opening one of the face's Si–O bonds", "notes_on_the_results": {"doubts": ["At 250 °C its product mostly falls back."]}}], "notes_on_the_results": {"doubts": ["The search for poses also met a reacted state (AcOH → C₂H₄O₂(CH₃)*, with what it took from the face in brackets) at about -1.0 eV in r²SCAN+rVV10, below the bound molecule and every product on the surface that is given. No path to it is given, so the molecule may be held more firmly than these values and rates suggest."]}}}, "inhibitor_layers": {"Ru(0001)": {"form": "a layer of C₂H₃O₂ from AcOH, held by O–Ru bonds (AcOH → C₂H₃O₂* + ½ H₂)", "molecules_in_the_cell": 12, "molecules_per_nm2": 7.6, "height_Å": 4.6, "bonds_to_the_face": {"O–Ru": {"for_each_molecule": 2.0, "mean_Å": 2.08}}, "share_of_the_face_hidden_from_above": 0.99, "widest_opening_from_above_Å": 0.4, "widest_opening_with_one_missing_Å": 2.1, "energy_of_adding_the_first_eV": {"r²SCAN+rVV10": -1.55, "rev-vdW-DF2": -1.35, "optB88-vdW": -1.44, "spread": "0.20 eV (13%)"}, "loss_by_heat": {"equation": "C₂H₃O₂* → C₂H₃O* + O*", "doubts": ["An acid's layer on a metal may also decompose by C–H scission, which wasn't searched, and so may go far sooner than this.", "Some of these results are doubtful; see the notes after them."], "reaction_energy_eV": {"r²SCAN+rVV10": 2.07, "rev-vdW-DF2": 2.01, "optB88-vdW": 2.04, "spread": "0.06 eV (3%)"}, "vibrations": "calculated and estimated", "log10_rate_of_crossing_its_top_per_molecule_per_second": {"r²SCAN+rVV10": [-19.1, -12.9, -8.7], "rev-vdW-DF2": [-18.3, -12.3, -8.2], "optB88-vdW": [-19.3, -13.0, -8.8], "spread": [1.0, 0.7, 0.6]}, "notes_on_the_results": {"doubts": ["By r²SCAN+rVV10 at 250 °C its product mostly falls back, so its rate of crossing is an upper limit on its decomposing by this path.", "In C₂H₃O₂* → C₂H₃O* + O* nothing was followed to the gas. Its products lie where the path ended, which may be far above their lowest places. So the molecule may decompose nearly as fast as it crosses that top."]}}, "loss_by_H₂": {"equation": "C₂H₃O₂* + H₂ → AcOH + H*", "doubts": ["Some of these results are doubtful; see the notes after them."], "reaction_energy_with_the_by_product_in_the_gas_eV": {"r²SCAN+rVV10": 1.78, "rev-vdW-DF2": 1.55, "optB88-vdW": 1.76, "spread": "0.23 eV (13%)"}, "vibrations": "calculated", "notes_on_the_results": {"doubts": ["This is of H₂'s binding. The face has rearranged under the bound molecule, in that 1 of its Ru–O bonds parted. The binding includes that, and no barrier to it was searched for."]}}}, "SiOCH": {"form": "a layer of C₂H₃O₂ from AcOH, held by O–Si bonds, in place of some of the face's OH (AcOH + OH* → C₂H₃O₂* + H₂O)", "doubts": ["Some of these results are doubtful; see the notes after them."], "molecules_in_the_cell": 1, "molecules_per_nm2": 0.7, "height_Å": 2.2, "bonds_to_the_face": {"O–Si": {"for_each_molecule": 1.0, "mean_Å": 1.66}}, "share_of_the_face_hidden_from_above": 0.12, "widest_opening_from_above_Å": 12.2, "face's_protons_left_in_the_cell": {"O–H": 1}, "energy_of_adding_the_first_eV": {"r²SCAN+rVV10": 0.01, "rev-vdW-DF2": 0.06, "optB88-vdW": -0.03, "HSE06-D3(BJ)": 0.01, "ωB97M-V": -0.04, "spread": "0.10 eV"}, "loss_by_H₂": {"equation": "C₂H₃O₂* + H₂ → AcOH + H*", "reaction_energy_with_the_by_product_in_the_gas_eV": {"r²SCAN+rVV10": 1.08, "rev-vdW-DF2": 0.92, "optB88-vdW": 1.07, "HSE06-D3(BJ)": 0.93, "ωB97M-V": 1.06, "spread": "0.16 eV (15%)"}, "vibrations": "calculated"}, "notes_on_the_results": {"doubts": ["The layer that we call full hides 12% of the face, not counting the face's own groups, and has an opening 12.2 Å wide. Molecules in another form might fill that."]}}}, "precursor_on_a_full_layer": {"Ru(0001)": {"cell": "1.57 nm², with 184 atoms in the slab and its layer, 2×2 k-points and a cutoff of 540 eV", "not_searched": ["The clean face's reaction Ru(EtCp)₂ → Ru(EtCp)* + EtCp* wasn't searched here."], "whole_molecule": {"held_by": "no bond or hydrogen bond, going by distances", "shortest_distances_Å": {"its H to an inhibitor's H": 2.17}, "height_of_its_Ru_above_the_undisturbed_layer's_highest_heavy_atom_Å": 4.9, "bader_charge_of_the_bound_molecule_e": 0.01, "binding_energy_eV": {"r²SCAN+rVV10": -0.53, "rev-vdW-DF2": -0.42, "optB88-vdW": -0.63, "spread": "0.21 eV (40%)"}, "vibrations": "estimated", "desorption": {"log10_rate_constant_per_second": {"r²SCAN+rVV10": ["at once", "at once", "at once"], "rev-vdW-DF2": ["at once", "at once", "at once"], "optB88-vdW": [12.0, "at once", "at once"]}}}}, "SiOCH": {"cell": "1.45 nm², with 114 atoms in the slab and its layer, 1×1 k-points and a cutoff of 540 eV", "whole_molecule": {"held_by": "no bond or hydrogen bond, going by distances", "shortest_distances_Å": {"its H to the face's O": 2.48}, "height_of_its_Ru_above_the_undisturbed_layer's_highest_heavy_atom_Å": 1.3, "bader_charge_of_the_bound_molecule_e": 0.02, "binding_energy_eV": {"r²SCAN+rVV10": -0.69, "rev-vdW-DF2": -0.62, "optB88-vdW": -0.95, "HSE06-D3(BJ)": -0.8, "ωB97M-V": -0.79, "spread": "0.33 eV (48%)"}, "vibrations": "estimated", "desorption": {"log10_prefactor_per_second_at_250_C": 18.2, "log10_rate_constant_per_second": {"r²SCAN+rVV10": [11.4, 12.7, "at once"], "rev-vdW-DF2": [12.2, "at once", "at once"], "optB88-vdW": [8.3, 10.2, 11.5], "HSE06-D3(BJ)": [10.0, 11.6, 12.7], "ωB97M-V": [10.2, 11.7, 12.8], "spread": [3.9, null, null]}}}, "fastest_reaction_by_r²SCAN+rVV10_at_250_C": {"equation": "O–H* + Ru(EtCp)₂ → O–Ru(EtCp)* + EtCpH", "sort": "exchange of its EtCp with the face's O–H", "lengths_at_its_top_Å": {"O–H, parting": 1.24, "H–C, forming": 1.36, "Ru–O, forming": 2.15}, "reaction_energy_with_the_by_product_in_the_gas_eV": {"r²SCAN+rVV10": 2.5, "rev-vdW-DF2": 2.48, "optB88-vdW": 2.11, "HSE06-D3(BJ)": 2.48, "ωB97M-V": 2.49, "spread": "0.39 eV (16%)"}, "desorption_barrier_of_the_by_product_eV": {"r²SCAN+rVV10": 1.55, "rev-vdW-DF2": 1.48, "optB88-vdW": 1.63, "HSE06-D3(BJ)": 1.36, "ωB97M-V": 1.36, "spread": "0.27 eV (17%)"}, "vibrations": "estimated", "log10_prefactor_per_second_at_250_C": 13.0}}}, "precursor_on_a_layer_with_one_molecule_missing": {"Ru(0001)": {"cell": "1.57 nm², with 177 atoms in the slab and its layer, 2×2 k-points and a cutoff of 540 eV", "not_searched": ["The clean face's reaction Ru(EtCp)₂ → Ru(EtCp)* + EtCp* wasn't searched here."], "whole_molecule": {"held_by": "no bond or hydrogen bond, going by distances", "shortest_distances_Å": {"its C to an inhibitor's H": 2.59}, "height_of_its_Ru_above_the_undisturbed_layer's_highest_heavy_atom_Å": 3.4, "bader_charge_of_the_bound_molecule_e": 0.01, "binding_energy_eV": {"r²SCAN+rVV10": -0.65, "rev-vdW-DF2": -0.53, "optB88-vdW": -0.81, "spread": "0.28 eV (43%)"}, "vibrations": "estimated", "desorption": {"log10_rate_constant_per_second": {"r²SCAN+rVV10": [11.8, "at once", "at once"], "rev-vdW-DF2": ["at once", "at once", "at once"], "optB88-vdW": [10.0, 11.6, 12.6]}}}, "fastest_reaction_by_r²SCAN+rVV10_at_250_C": {"equation": "Ru(EtCp)₂ → C₁₄H₁₇Ru* + H*, by C–H scission", "doubts": ["Some of these results are doubtful; see the notes after them."], "sort": "scission of one of its C–H bonds", "lengths_at_its_top_Å": {"C–H, parting": 1.65}, "reaction_energy_eV": {"r²SCAN+rVV10": -0.19, "rev-vdW-DF2": 0.27, "optB88-vdW": 0.11, "spread": "0.46 eV (242%)"}, "vibrations": "estimated", "log10_prefactor_per_second_at_250_C": 12.3, "notes_on_the_results": {"doubts": ["By r²SCAN+rVV10 at 250 °C its H could return within a second, so its rate holds only if that H is carried off."]}}}, "SiOCH": "The cell holds one molecule, so this is the clean surface."}, "comparison": {"about": "These are calculated steps on ideal slabs, and no forecast of whether or where a film grows, even where the methods agree. A rule that we built on such steps called 22 of 50 published cases of selective deposition rightly (44%), where always saying “no selectivity” gets 25. What follows comes from the same states as the rates above. The precursor's uptake is how often an empty site gains it for at least a second. Where the bound molecule stays that long, every collision is assumed to count, less any that a calculated saddle before that state turns back. Otherwise it's the collisions times the chance of its likeliest reaction that leaves its central atom there. It has a range where a product can fall back or carry that atom off, or where the whole molecule, if it ignored its neighbours, would fill most sites but leaves within a second, as the further step that uses that state up takes a second or no time. Where r²SCAN+rVV10 has a by-product leave within that second, its calculated exit is the further step, and gives no range. By our own criterion the inhibitor stays where a lone molecule takes the layer's form within 100 s at 100 Pa, and then can't return to the gas within a second. A form that loses an H to a metal, or an acidic one to a bare metallic nitride's N or a metal's adsorbed O (whose hop to the metal is assumed), stays instead unless it's over 0.2 eV uphill in free energy, with that H adsorbed or gone as H₂ at 0.1 Pa, and always where we lack the H's energy. The layer is then taken to be complete, unless heat removes one of its molecules, or takes one over the top of a scission on a metal (other than a β hydrogen's), within a second, which may only thin it, and the precursor then has no rate. Nor has it where a form that wouldn't last crosses such a top, or loses one of two fragments other than H, sooner than it returns to the gas. Otherwise, where no form stays the surface is taken to be clean, though a few molecules may still break there, and where only another form does, whose layer wasn't calculated, the precursor has no rate. A layer is full by our own cut-off on what a further molecule gains, and a missing molecule's site is as it was before the inhibitor came. Further bonds, cross-links and reactions of a molecule's leftover ligands are left out, and only a few sorts of loss were searched. A form that has given off a by-product is assumed not to return, though on a hydroxylated oxide it might, by taking a neighbouring OH's proton.", "the_inhibitor's_fate": {"Ru(0001)": {"note": "These leave out a possible way of decomposing, which wasn't searched.", "r²SCAN+rVV10": ["stays", "stays", "stays"], "rev-vdW-DF2": ["stays", "stays", "stays"], "optB88-vdW": ["stays", "stays", "stays"]}, "SiOCH": {"note": "These leave out its decomposition, which has no calculated rate.", "r²SCAN+rVV10": ["stays", "stays", "stays"], "rev-vdW-DF2": ["stays", "stays", "stays"], "optB88-vdW": ["stays", "stays", "stays"], "HSE06-D3(BJ)": ["stays", "stays", "stays"], "ωB97M-V": ["stays", "stays", "stays"]}}, "log10_of_the_precursor's_uptake_on_Ru(0001)_over_that_on_SiOCH": {"without the inhibitor": {"r²SCAN+rVV10": ["18.8 to 22.8", 18.6, 15.6], "rev-vdW-DF2": ["19.1 to 22.0", 17.8, 15.0], "optB88-vdW": ["14.4 to 18.1", 14.7, 12.4], "spread": [4.7, 3.9, 3.2]}}, "at_250_C": {"the inhibitor": "By r²SCAN+rVV10, on Ru(0001) the inhibitor stays, and on SiOCH it stays. On Ru(0001) the layer may decompose far sooner than calculated, by a scission that wasn't searched. On SiOCH the layer that we call full hides only 12% of the face, not counting any groups of the face's own. On SiOCH no rate is given for the layer's loss by heat. The film's own surface is like Ru(0001), so in this model further doses of the inhibitor would fare on the film as they do there.", "without the inhibitor": "By r²SCAN+rVV10, on Ru(0001) the precursor binds by 3.2 eV and stays, and is assumed to be taken up at every collision, which is an upper limit, as any barrier on its way in is left out. On Ru(0001) its bound state already has a bond far longer than in the gas, and so is partly reacted. On SiOCH the precursor is taken up by reacting (O–H* + Ru(EtCp)₂ → O–Ru(EtCp)* + EtCpH), at under 10^-10 s⁻¹. On SiOCH part of that reaction's way has no calculated top, so the rate may be too high. Its calculated uptake is at least tenfold faster on Ru(0001) by all 3 methods."}}, "run_times": {"about": "Measured hours of all the calculations that this pair draws on, most of which other records share. A card is a GPU.", "programs": ["dft", "dft", "PET-MAD-S 1.6.0", "dft-python", "simple-dftd3 1.7"], "r²SCAN+rVV10": {"core_hours": 2421.8, "card_hours": 0.89}, "rev-vdW-DF2": {"core_hours": 216.28}, "optB88-vdW": {"core_hours": 218.97}, "HSE06-D3(BJ)": {"core_hours": 1.26, "card_hours": 0.15}, "ωB97M-V": {"core_hours": 6.27, "card_hours": 0.33}, "searches, and other runs": {"core_hours": 826.24, "card_hours": 0.24}}}